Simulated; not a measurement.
{"formula": "Zr2TiFe4As4", "space_group": "Pm", "property": "band gap", "method": {"name": "HSE06, without phonons or spin–orbit coupling", "program": "dft", "known_error": "In our tests HSE06 closed several narrow gaps, of up to 0.3 eV, and an optical one of 0.75 eV. A zero can also be false where the real crystal has a lower symmetry."}, "notes": ["The run keeps the crystal's symmetry, so it could miss a gap that needs orbitals or charges to order.", "The remaining notes are on the crystal's structure and ground state.", "r²SCAN puts the magnetic metals Cr, Fe and Co too low in energy beside many of their compounds, so one that has been made can seem unstable, most of all where that element is among its competing phases.", "r²SCAN can give a metal moments that are too large, or that the real one lacks, and can choose the wrong order."], "structure": {"cell": {"a": 6.423, "b": 3.68, "c": 7.578, "beta": 90.5}, "sites": [["Zr", "1a", 0, 0, 0], ["Zr", "1b", 0.1036, 0.5, 0.3501], ["Ti", "1a", 0.5072, 0, 0.8492], ["Fe", "1a", 0.4271, 0, 0.2289], ["Fe", "1a", 0.944, 0, 0.6208], ["Fe", "1b", 0.179, 0.5, 0.7224], ["Fe", "1b", 0.6867, 0.5, 0.1234], ["As", "1a", 0.3349, 0, 0.5465], ["As", "1a", 0.7876, 0, 0.325], ["As", "1b", 0.3138, 0.5, 0.0297], ["As", "1b", 0.7861, 0.5, 0.791]], "relaxed_in": "r²SCAN", "starting_structure": "a calculated one from the Open Quantum Materials Database"}, "values": {"band_gap_eV": 0.0}, "ground_state": {"method": "r²SCAN", "program": "dft", "energy_above_hull_meV_per_atom": 82, "band_gap_eV": 0.0, "magnetic_order": "antiferromagnetic"}, "run_times": {"this_property": ["HSE06 single point with band energies (22 atoms, 70 k-points, bands at 16 k-points, spin-polarised): 6.3 min on 32 vCPUs (Intel Xeon).", "HSE06 single point (22 atoms, 70 k-points, spin-polarised): 2.9 min on 32 vCPUs (Intel Xeon).", "Together these used 4.9 vCPU-hours."]}}